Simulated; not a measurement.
{"formula": "C11H16Cl3N5Pd", "space_group": "P-1", "property": "point defect", "of": {"defect": "C vacancy", "site": ["C", "2i", 0.0507, 0.2225, 0.0675]}, "method": {"name": "r²SCAN+rVV10 supercell at one k-point, searched from several starting structures in PBEsol, corrected for its size, and set against HSE06's band edges", "program": "VASP 6.6.1, with our DFT code for the band edges and the permittivity, and pydefect 0.10.1 for the correction"}, "notes": ["The remaining notes are on the crystal's structure and ground state.", "In a crystal of molecules, the gap in r²SCAN+rVV10 was typically 35 to 45% narrower than by G₀W₀ in our tests."], "caution": "Some of these results are doubtful; see the notes after them.", "values": {"host_band_gap_eV": 3.86, "stable_charges": [0, -1, -2], "further_charges_may_be_stable": true, "transition_levels": [{"charges": "0/-1", "above_valence_band_eV": null, "below_conduction_band_eV": null}, {"charges": "-1/-2", "above_valence_band_eV": 3.56, "below_conduction_band_eV": 0.3}], "formation_energy_with_fermi_level_at_valence_band_top_eV": {"0": null, "-1": 3.58, "-2": 7.14}, "formation_energy_with_fermi_level_in_mid_gap_eV": 1.64, "growth_for_these_energies": {"chemical_potentials_from_elements_at_0_K_eV": {"C": 0.0}, "in_equilibrium_with": ["the phases into which the crystal would decompose, in its place", "elemental C", "solid C₃H₆N₆"]}, "unpaired_electrons": {"0": 0, "-1": 1, "-2": 0}}, "structure": {"cell": {"a": 8.2, "b": 8.446, "c": 11.504, "alpha": 79.25, "beta": 67.91, "gamma": 82.27}, "sites": [["Pd", "2i", 0.1022, 0.3167, 0.4334], ["C", "2i", 0.0083, 0.2031, 0.9653], ["C", "2i", 0.0507, 0.2225, 0.0675], ["C", "2i", 0.0933, 0.2885, 0.8464], ["C", "2i", 0.1764, 0.3273, 0.0528], ["C", "2i", 0.2137, 0.5765, 0.6358], ["C", "2i", 0.2132, 0.4005, 0.8312], ["C", "2i", 0.2547, 0.4183, 0.9352], ["C", "2i", 0.2668, 0.7812, 0.444], ["C", "2i", 0.3538, 0.8976, 0.1489], ["C", "2i", 0.378, 0.9776, 0.2492], ["C", "2i", 0.461, 0.9243, 0.8058], ["N", "2i", 0.0506, 0.5617, 0.6541], ["N", "2i", 0.1038, 0.803, 0.4496], ["N", "2i", 0.2973, 0.4944, 0.7135], ["N", "2i", 0.3174, 0.6767, 0.5346], ["N", "2i", 0.4004, 0.8562, 0.3515], ["H", "2i", -0.0138, 0.4863, 0.733], ["H", "2i", 0.088, 0.8803, 0.0228], ["H", "2i", 0.0835, 0.8863, 0.3799], ["H", "2i", 0.0711, 0.2626, 0.765], ["H", "2i", 0.2119, 0.3395, 0.1323], ["H", "2i", 0.2454, 0.8181, 0.1894], ["H", "2i", 0.2618, 0.0589, 0.2904], ["H", "2i", 0.3496, 0.5035, 0.9235], ["H", "2i", 0.3284, 0.9898, 0.0765], ["H", "2i", 0.3421, 1.0026, 0.8446], ["H", "2i", 0.4186, 0.5292, 0.7009], ["H", "2i", 0.4427, 0.6861, 0.5293], ["H", "2i", 0.4471, 0.8668, 0.733], ["H", "2i", 0.4737, 0.8241, 0.1039], ["H", "2i", 0.4732, 0.8301, 0.8817], ["H", "2i", 0.4835, 0.151, 0.6345], ["Cl", "2i", 0.0538, 0.889, 0.7851], ["Cl", "2i", 0.2847, 0.1676, 0.5342], ["Cl", "2i", 0.3294, 0.4635, 0.284]], "relaxed_in": "r²SCAN+rVV10", "starting_structure": "a measured one from the Crystallography Open Database"}, "ground_state": {"method": "r²SCAN+rVV10", "program": "our DFT code", "energy_above_hull_meV_per_atom": 199, "magnetic_order": "none"}, "notes_on_the_results": {"notes": ["Charges from +2 to −2 were calculated, in a supercell of 144 atoms whose images lie 11.0 Å apart. There, at one mean-value k-point, away from Γ, VASP relaxed 16 defect structures with PBEsol, and then, with r²SCAN+rVV10, the best at each charge that the defect held. A relaxation stops, often at its first step in the second functional, once it is predicted to gain under 4 meV more in the first or 8 meV in the second, and that gain is counted. One that runs out of steps may have up to 50 meV left. The size correction (after Kumagai and Oba) uses a static permittivity of 3.1 to 4.5 by axis. Of the eleven sites that C has, only three were calculated.", "Aligned by the mean electrostatic potential, HSE06's valence-band top lies 0.69 eV below r²SCAN+rVV10's, and its conduction-band bottom 0.66 eV above r²SCAN+rVV10's, whose gap is 2.51 eV with the supercell's settings. Unless it is said below, a deep level stays put while those edges move, so its depth changes by that edge's shift.", "It isn't clear whether one of its orbitals shifts with a band edge from r²SCAN to HSE06, which leaves its acceptor level (between 0.12 and 1.49 eV above the valence-band top) unsettled.", "At a charge of 0, one H atom nearby moves 1.1 Å towards the site, and then has 1 C at 1.08 Å, while one other H atom moves 0.8 Å towards the site, and two C have formed a bond of 1.49 Å. At a charge of −1, with one unpaired electron and 70% of the atoms' spin on three C, one H atom nearby moves 1.1 Å towards the site, and then has 1 C at 1.08 Å, while one other H atom moves 0.7 Å towards the site, and two C have formed a bond of 1.46 Å. At a charge of −2, one H atom nearby moves 1.0 Å towards the site, and then has 1 C at 1.08 Å, while one other H atom moves 0.7 Å towards the site, and two C have formed a bond of 1.41 Å.", "By these energies the crystal can't form from Cl₂, H₂ and N₂ at 1000 K and 1 bar (−1.20 eV for Cl, −0.71 eV for H and −1.03 eV for N), so, of the growths that its competing phases allow, the one that needs the least of those gases is taken, whether or not it is the best. These energies put the crystal 199 meV per atom above its competing phases of other formulas, so it is taken as level with them, which narrows the chemical potentials' range or fixes them.", "At a charge of 0 the defect can capture an electron from the conduction-band bottom, which frees 2.37 eV. Its luminescence isn't settled, since its level (0/−1) turns on whether one of its orbitals moves with a band edge, which is in doubt, so these numbers are only for information. The atoms then move, and give 0.48 eV to phonons, so the emission peaks at 1.89 eV. Of that relaxation, 0.11 eV is the correction for the cell's size, mostly for the ions' polarisation beyond it. The motion and its forces are only those within the cell. By the forces that set off that motion, the phonons' mean energy is 109 meV, and so the Huang–Rhys factor is 4.4. That makes the band 0.54 eV wide at half its height in the cold, and 0.55 eV at 300 K. The two states' parabolas cross 1.9 eV up, which is the classical barrier to capture without light. Any error in HSE06's gap passes into these energies.", "It didn't settle on every site, so a lower one may have been missed. This method has missed carriers that trap themselves on low-spin Co in its oxides, so it may miss one on Pd here, and a level near a band edge may in truth be deeper.", "These numbers aren't settled, and are only for information. With the Fermi level at the valence-band top, the formation energy came out at 2.08 eV at a charge of 0. Counted from the valence-band top, the runs put the level (0/−1) at 1.49 eV.", "With the Fermi level less than 0.29 eV below the conduction-band bottom its energy is below zero, so it would form until it had pushed the Fermi level back. No growth is in equilibrium with so unstable a crystal. Its own atoms' chemical potentials are on average 0.20 eV higher than those that are used, and one element's may be many times that, which would shift the formation energies, but not the levels.", "The size correction reaches 1.9 eV, so the energy at a charge of −2 is less sure. The level (−1/−2) lies inside r²SCAN's own conduction band, and would leave the gap if it moved with that edge to HSE06's. By this method, the last electron at a charge of −2 is bound hardly more deeply, if at all, than one that traps itself in the perfect crystal, which gains 0.56 eV with its self-interaction avoided. So it may belong or pass to the host, and that charge may not be stable. Only the nearest neighbours are listed, so longer bonds may be left out. In such a compound of Pd, HSE06's gap may be too wide as well as too narrow, and the levels' depths err with it. The edges' error also passes into the formation energies of charged states, and of those with a shallow or localised carrier.", "The remaining notes are on the crystal's structure and ground state.", "Its volume ends 7% smaller than in the measured structure from which it began. The calculation leaves out thermal and zero-point expansion."], "on_the_method": {"known_error": "This sort of defect wasn't checked systematically, but donors' levels deeper than 0.1 eV were 0.4 eV from measured ones on average, and anion vacancies' 0.6 eV; formation energies were 0.5 eV off for Schottky and Frenkel pairs, nearly all in halides, and a like calculation of neutral oxygen vacancies was 0.8 eV off."}}, "run_times": {"this_property": ["Our DFT code, r²SCAN single point, 2 runs (72 atoms): 17 s (18 k-points) and 48 s (72 k-points) on 16 vCPUs (Intel Xeon).", "Our DFT code, r²SCAN single point with band energies, 4 runs (72 atoms): from 16 s (36 k-points, bands at 4 k-points) to 73 s (18 k-points, bands at 60 k-points) on 16 vCPUs, summing to 3.2 min.", "Our DFT code, HSE06 single point with band energies (72 atoms, 12 k-points, bands at 3 k-points): 5.2 min on 32 vCPUs (Intel Xeon).", "Our DFT code, r²SCAN DFPT Γ-point phonons, permittivity and Born charges with their ground state (72 atoms, 24 k-points, further k-points of its own for the field's response): 7.3 min on 16 vCPUs (Intel Xeon).", "pydefect, finite-size charge corrections, 17 runs: 2 to 4 s each on 4 vCPUs, summing to 49 s.", "Its runs, timed or not, include those on the perfect crystal, and any on an element, but not those behind its hull of competing phases."]}}